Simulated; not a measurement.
{"material": "amorphous SiO₂/largely crystalline HfO₂ with an oxide layer of 75% Sc and 25% Be", "family": "dipole layers between amorphous silica and largely crystalline hafnia", "design": {"dopant": "Be", "codopant": "Sc", "share": 75}, "added_cations_1e14_per_cm2": {"Be": 1.81, "Sc": 5.44}, "method": "Learned potentials made this structure. NEP89 quenched the two films, and PET-MAD relaxed them, and then, with every mass set to 25 u, melted the middle of the stack at 5000 K, held it at 3200 K for 4.5 ps, cooled it to 1400 K in 9 ps and then to 100 K, and relaxed it. r²SCAN at 500 eV (PAW, Γ point, dipole correction) then relaxed it for up to 12 steps, towards 0.12 eV/Å. Atoms tagged 0 stayed where the potentials put them, and those tagged 2 moved as one body. The undoped stacks' and crystalline oxides' values were calculated beforehand in the DFT code, with the same PAW files. A threshold shift is the vacuum step of a blank, which is the same stack with a layer of HfO₂, less this stack's.", "check_against_measurements": "This method missed its check: for six elements, differences between mean shifts were 0.32 V off, where 0.25 was allowed and predicting no change gives 0.44. That supports a large change's direction, and not its size. The other quantities are unchecked. No measured shift was compared for Be. Measured with Sc alone, in other stacks: −0.05 V for a whole film of its oxide, with fixed charge taken out (Adachi et al., ECS Transactions 11(4), 157, 2007).", "limits": "There is no silicon channel, gate metal or fixed charge, and the layer was put at the interface by hand. The potentials have no explicit long-range electrostatics. PET-MAD's energies favour large dipoles more than r²SCAN's do, so it probably exaggerates differences between layers. The slab's free faces can set its gap. The melt's height is fixed by an assumed volume for each oxide, which the added thickness mostly repeats.", "note": "This is one small glass. Its step scatters from glass to glass by 0.6 to 1.2 V, depending on the layer, so only the mean of many is a prediction. A state's shares are as the DFT code divides it among the atoms, and another division would give other shares.", "zero_of_the_shifts": "The blank only adds HfO₂ to HfO₂, which should shift nothing, yet its vacuum step lies 0.26 ± 0.05 V from that of the stack with no layer, for an unknown cause. So the zero of these shifts is unsure by about that much, and those from the blank were mostly more negative than the measured ones. This layer's mean shift is negative from the blank and positive from the stack with no layer, so the calculation doesn't show which way it moves a threshold.", "threshold_shift_of_all_cells_V": {"mean": -0.103, "standard_error": 0.061, "cells": 128, "mean_from_the_stack_with_no_layer": 0.162}, "r2SCAN": {"vacuum_step_hafnia_less_silica_eV": -1.119, "slab_gap_eV": 4.461, "highest_filled_state_shares": {"O": 0.94, "Si": 0.01, "Hf": 0.04, "Sc": 0.01, "Be": 0.0}, "lowest_empty_state_shares": {"O": 0.4, "Si": 0.0, "Hf": 0.59, "Sc": 0.02, "Be": 0.0}, "threshold_shift_V": -0.541, "largest_force_left_eV_per_angstrom": 0.119, "dopants": {"Be": {"effective_coordination_number": 2.98, "oxygen_bond_angstrom": 1.541, "share_of_its_oxygens_on_Si": 0.5, "share_of_its_oxygens_on_Hf": 0.33}, "Sc": {"effective_coordination_number": 4.71, "oxygen_bond_angstrom": 2.061, "share_of_its_oxygens_on_Si": 0.28, "share_of_its_oxygens_on_Hf": 0.8}}, "Si_O_Si_bridges": 42, "oxygens_on_one_Si": 12, "O_O_bonds": 0}, "structure_from_the_learned_potentials": {"cell_angstrom": [10.5, 10.5, 28.0], "elements": "O O O O O O Si O O O O Si O Si O O O O O O Si Si O O O Si O O Si Si O O Si O O O Si Si O O O Si O Si O Si O O O O O Si Si Si O O Si Si O Si O Si O Si O O O Si O O O Si O Hf Hf O O Hf O Hf Hf O O Hf O O Hf O O O O O Hf Hf Hf O O O O O O Hf O Hf O O O Hf O Hf O Hf Hf Hf O O Hf O O O O O O Hf O O O O O O O O Hf O O O Hf Hf O O Hf Hf O O Sc Be O O O O Be O Sc O O Sc Sc O Sc O O O Sc", "tags": "0111001010010010101010111001010000101100101101000110011100100100110111011222112211222222211111112221222212221112211111212111122211211221212221111111111111111111111", "positions_angstrom": [[5.513, 0.102, 5.43], [9.589, 0.508, 9.552], [10.025, 5.373, 11.813], [6.323, 7.616, 10.478], [1.048, 9.253, 6.193], [4.401, 6.578, 8.318], [4.409, 3.62, 9.627], [0.268, 1.223, 5.388], [3.851, 3.215, 12.983], [9.171, 1.807, 7.375], [7.974, 6.078, 5.26], [9.497, 2.659, 14.415], [6.774, 4.021, 6.239], [9.333, 6.546, 8.002], [7.804, 1.794, 11.015], [2.059, 8.61, 8.507], [7.99, 9.787, 11.289], [5.366, 3.629, 8.32], [9.344, 6.468, 9.56], [2.837, 3.448, 8.88], [5.104, 7.709, 9.28], [8.251, 4.642, 6.039], [4.4, 4.802, 10.736], [9.056, 7.662, 11.68], [8.056, 2.002, 14.041], [6.03, 10.327, 8.444], [4.247, 4.987, 6.276], [6.091, 0.122, 10.0], [10.263, 1.562, 8.527], [2.165, 8.378, 10.112], [8.074, 7.434, 7.447], [4.642, 2.486, 6.021], [9.298, 1.867, 5.754], [9.106, 3.44, 5.317], [10.194, 0.543, 12.036], [2.879, 0.58, 5.929], [6.191, 1.38, 11.068], [0.678, 4.505, 12.559], [4.71, 0.629, 7.903], [7.489, 8.835, 5.334], [1.795, 0.163, 13.462], [4.408, 0.924, 6.313], [1.13, 7.219, 10.63], [1.354, 0.43, 11.906], [7.22, 0.104, 7.39], [3.827, 2.746, 14.499], [5.75, 8.758, 8.207], [9.016, 5.047, 7.428], [2.831, 7.26, 6.372], [1.926, 1.642, 10.972], [1.813, 9.64, 11.012], [1.318, 0.357, 6.309], [1.547, 7.996, 7.099], [1.716, 3.025, 10.095], [1.373, 5.466, 13.645], [1.641, 4.134, 11.28], [7.268, 7.373, 6.014], [4.265, 6.544, 6.696], [6.786, 7.985, 12.887], [5.257, 3.793, 6.708], [1.049, 0.831, 7.846], [7.573, 8.267, 11.505], [5.643, 7.14, 6.054], [7.098, 10.354, 5.778], [5.082, 2.388, 10.484], [3.82, 8.016, 10.344], [0.276, 7.023, 7.382], [8.913, 0.59, 11.014], [3.937, 8.713, 13.278], [0.294, 2.875, 9.309], [8.124, 0.929, 5.116], [10.111, 6.689, 10.944], [2.139, 0.053, 19.196], [0.426, 1.947, 22.453], [0.426, 7.202, 22.451], [5.678, 3.1, 22.874], [4.069, 5.066, 17.04], [3.284, 9.709, 14.742], [9.18, 8.352, 22.876], [9.177, 9.787, 21.347], [0.304, 0.913, 18.734], [9.218, 10.028, 19.242], [2.171, 8.35, 22.877], [7.426, 7.204, 22.456], [7.425, 0.698, 20.866], [3.925, 0.698, 20.864], [2.176, 4.536, 21.354], [5.676, 8.352, 22.884], [9.176, 5.91, 22.825], [5.68, 4.837, 19.248], [0.648, 2.644, 17.728], [2.215, 4.705, 19.167], [7.494, 7.766, 14.889], [5.739, 8.869, 17.173], [7.326, 1.008, 18.787], [1.637, 8.576, 15.173], [7.429, 3.424, 21.06], [3.926, 5.949, 20.869], [0.429, 5.941, 20.872], [7.27, 4.797, 17.243], [0.428, 3.415, 21.062], [3.925, 7.2, 22.456], [5.673, 0.66, 22.821], [2.175, 9.785, 21.346], [5.393, 7.486, 15.605], [0.426, 8.665, 21.053], [2.179, 5.908, 22.826], [5.678, 4.541, 21.35], [6.371, 9.818, 15.114], [3.977, 0.684, 18.681], [7.402, 10.046, 17.429], [5.676, 9.788, 21.352], [9.18, 4.538, 21.353], [7.46, 6.122, 18.641], [5.615, 2.002, 19.076], [9.172, 4.846, 19.107], [2.205, 3.743, 17.181], [7.24, 2.228, 17.095], [2.174, 3.097, 22.882], [5.577, 9.941, 19.139], [3.926, 3.423, 21.065], [9.207, 3.93, 15.424], [5.558, 7.319, 18.52], [3.947, 6.143, 18.782], [5.271, 3.223, 15.245], [9.175, 0.657, 22.82], [3.927, 8.672, 21.067], [0.425, 0.691, 20.868], [9.058, 9.103, 15.331], [9.047, 2.034, 18.963], [7.425, 5.95, 20.872], [9.357, 6.594, 14.944], [9.092, 8.975, 17.467], [9.176, 3.1, 22.879], [5.674, 5.91, 22.824], [2.535, 3.276, 15.288], [7.426, 1.954, 22.449], [0.659, 6.21, 18.778], [7.425, 8.672, 21.065], [2.175, 0.655, 22.818], [3.925, 1.95, 22.45], [6.317, 1.192, 14.501], [3.6, 2.389, 17.696], [0.985, 5.526, 16.87], [0.821, 6.607, 15.122], [8.538, 5.279, 15.03], [10.376, 3.23, 13.154], [9.489, 7.328, 18.552], [2.295, 7.298, 18.738], [4.034, 9.93, 16.871], [4.208, 4.502, 12.277], [0.212, 10.175, 17.118], [4.843, 7.385, 12.316], [5.905, 0.944, 12.586], [7.117, 5.73, 14.635], [5.239, 5.506, 15.166], [8.915, 3.445, 17.514], [4.554, 5.716, 13.256], [0.186, 10.182, 15.046], [7.562, 7.576, 16.976], [10.341, 1.558, 15.188], [4.104, 1.117, 14.648], [5.605, 3.418, 17.614]]}, "structure_after_r2SCAN": {"cell_angstrom": [10.5, 10.5, 28.0], "elements": "O O O O O O Si O O O O Si O Si O O O O O O Si Si O O O Si O O Si Si O O Si O O O Si Si O O O Si O Si O Si O O O O O Si Si Si O O Si Si O Si O Si O Si O O O Si O O O Si O Hf Hf O O Hf O Hf Hf O O Hf O O Hf O O O O O Hf Hf Hf O O O O O O Hf O Hf O O O Hf O Hf O Hf Hf Hf O O Hf O O O O O O Hf O O O O O O O O Hf O O O Hf Hf O O Hf Hf O O Sc Be O O O O Be O Sc O O Sc Sc O Sc O O O Sc", "tags": "0111001010010010101010111001010000101100101101000110011100100100110111011222112211222222211111112221222212221112211111212111122211211221212221111111111111111111111", "positions_angstrom": [[5.513, 0.102, 5.43], [9.664, 0.488, 9.538], [9.979, 5.284, 11.665], [6.306, 7.509, 10.402], [1.048, 9.253, 6.193], [4.401, 6.578, 8.318], [4.402, 3.623, 9.609], [0.268, 1.223, 5.388], [3.784, 3.224, 12.75], [9.171, 1.807, 7.375], [7.974, 6.078, 5.26], [9.435, 2.706, 14.189], [6.774, 4.021, 6.239], [9.333, 6.546, 8.002], [7.786, 1.697, 10.943], [2.059, 8.61, 8.507], [8.066, 9.622, 10.94], [5.366, 3.629, 8.32], [9.287, 6.61, 9.56], [2.837, 3.448, 8.88], [5.09, 7.703, 9.258], [8.251, 4.642, 6.039], [4.401, 4.862, 10.639], [8.951, 7.533, 11.806], [8.004, 2.087, 13.774], [6.03, 10.327, 8.444], [4.247, 4.987, 6.276], [6.016, 0.093, 10.01], [10.263, 1.562, 8.527], [2.138, 8.386, 10.112], [8.074, 7.434, 7.447], [4.642, 2.486, 6.021], [9.298, 1.867, 5.754], [9.106, 3.44, 5.317], [10.124, 0.44, 12.026], [2.879, 0.58, 5.929], [6.152, 1.363, 11.065], [0.681, 4.496, 12.425], [4.71, 0.629, 7.903], [7.489, 8.835, 5.334], [1.761, 0.309, 13.375], [4.408, 0.924, 6.313], [1.068, 7.268, 10.668], [1.291, 0.459, 11.826], [7.22, 0.104, 7.39], [3.766, 2.77, 14.263], [5.75, 8.758, 8.207], [9.016, 5.047, 7.428], [2.831, 7.26, 6.372], [1.818, 1.663, 10.886], [1.806, 9.668, 10.983], [1.318, 0.357, 6.309], [1.547, 7.996, 7.099], [1.686, 3.05, 10.022], [1.339, 5.515, 13.468], [1.67, 4.186, 11.166], [7.268, 7.373, 6.014], [4.265, 6.544, 6.696], [6.668, 8.171, 12.741], [5.257, 3.793, 6.708], [1.049, 0.831, 7.846], [7.531, 8.203, 11.386], [5.643, 7.14, 6.054], [7.098, 10.354, 5.778], [5.089, 2.405, 10.458], [3.795, 8.022, 10.315], [0.276, 7.023, 7.382], [8.886, 0.507, 10.938], [3.832, 8.78, 13.108], [0.262, 2.924, 9.239], [8.124, 0.929, 5.116], [10.054, 6.695, 10.958], [2.049, 0.112, 18.886], [0.343, 2.022, 22.129], [0.343, 7.277, 22.127], [5.596, 3.175, 22.55], [3.972, 5.106, 16.753], [3.224, 9.791, 14.571], [9.097, 8.427, 22.552], [9.094, 9.862, 21.023], [0.226, 0.982, 18.423], [9.171, 10.109, 18.942], [2.088, 8.424, 22.553], [7.343, 7.278, 22.132], [7.343, 0.773, 20.542], [3.842, 0.773, 20.54], [2.093, 4.611, 21.03], [5.594, 8.426, 22.559], [9.094, 5.984, 22.5], [5.594, 4.881, 18.927], [0.567, 2.746, 17.489], [2.15, 4.777, 18.864], [7.468, 7.833, 14.658], [5.673, 8.906, 16.901], [7.216, 1.029, 18.458], [1.551, 8.663, 14.946], [7.347, 3.499, 20.735], [3.843, 6.024, 20.545], [0.346, 6.016, 20.547], [7.141, 4.777, 16.91], [0.345, 3.49, 20.738], [3.843, 7.275, 22.131], [5.59, 0.735, 22.497], [2.092, 9.86, 21.022], [5.348, 7.504, 15.362], [0.343, 8.74, 20.729], [2.096, 5.982, 22.501], [5.595, 4.615, 21.026], [6.299, 9.862, 14.998], [3.878, 0.737, 18.38], [7.359, 9.995, 17.224], [5.593, 9.863, 21.028], [9.097, 4.613, 21.029], [7.346, 6.126, 18.316], [5.548, 2.069, 18.761], [9.071, 4.886, 18.743], [2.117, 3.813, 16.871], [7.006, 2.094, 16.592], [2.091, 3.172, 22.558], [5.49, 10.015, 18.844], [3.844, 3.498, 20.741], [9.153, 4.038, 15.116], [5.491, 7.351, 18.244], [3.863, 6.202, 18.477], [5.178, 3.326, 15.01], [9.092, 0.732, 22.496], [3.844, 8.746, 20.742], [0.343, 0.766, 20.544], [8.993, 9.19, 15.071], [8.901, 2.09, 18.542], [7.342, 6.025, 20.548], [9.34, 6.695, 14.722], [9.068, 9.003, 17.205], [9.094, 3.174, 22.555], [5.591, 5.984, 22.5], [2.436, 3.268, 15.012], [7.344, 2.029, 22.125], [0.604, 6.271, 18.472], [7.342, 8.746, 20.741], [2.092, 0.73, 22.494], [3.842, 2.025, 22.126], [6.338, 1.306, 14.541], [3.496, 2.441, 17.412], [0.908, 5.57, 16.577], [0.791, 6.724, 14.891], [8.529, 5.386, 14.692], [10.441, 3.167, 12.98], [9.459, 7.39, 18.3], [2.227, 7.366, 18.391], [3.94, 9.948, 16.64], [4.138, 4.558, 12.144], [0.172, 10.216, 16.848], [4.785, 7.428, 12.241], [5.89, 0.967, 12.577], [7.114, 5.813, 14.295], [5.266, 5.525, 14.961], [8.861, 3.509, 17.168], [4.453, 5.745, 13.136], [0.107, 10.279, 14.795], [7.528, 7.576, 16.715], [10.17, 1.64, 15.111], [4.091, 1.175, 14.521], [5.461, 3.444, 17.304]]}, "run_times": ["melt and quench of 2 cells with the learned potential PET-MAD, 64 runs (163 atoms): 2,626 to 5,977 s each on 4 vCPUs (AMD EPYC, Intel Xeon).", "r²SCAN relaxation, 128 runs (163 atoms): 97 to 1,027 s each on 16 vCPUs (AMD EPYC, Intel Xeon).", "HSE06 single point, 4 runs (163 atoms): 608 to 987 s each on 16 vCPUs (AMD EPYC, Intel Xeon)."]}